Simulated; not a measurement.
{"formula": "Mn(OH)Br", "space_group": "C2/m", "property": "refractive index and optical absorption", "method": {"name": "r²SCAN+U+rVV10 by independent particles, moved to HSE06's gap, without excitons, local fields, phonons or spin–orbit coupling", "program": "dft", "known_error": "We have no test on magnets, and in our tests on 54 other crystals with direct gaps over 1.2 eV, it missed the refractive index measured below the gap by 3% on average."}, "notes": ["In a magnet one shift for all transitions is crude, and those within an ion's own shell, which colour many such crystals, are missing. Its magnetic order, with its orbitals, has less symmetry than the given structure, and so adds to any difference between polarisations. Domains, or warmth, would average that part out. Local fields would lower the index and the absorption most for light polarised perpendicular to its layers. In our tests on four layered semiconductors, that index less the one within the layers was 0.2 to 0.6 too high, so a large birefringence may be half the real one, and a small one many times too small or of the wrong sign.", "The onsets share the error of HSE06's gap. We have no test on such salts of divalent manganese, and in our tests on ten ionic halides without moments, to which it gave 4 to 6 eV, HSE06 was 1.1 to 2.6 eV narrower than the measured band gap.", "The remaining notes are on the crystal's structure and ground state.", "In our tests on oxides of divalent Mn or Ni, the gap in r²SCAN with a U was mostly too narrow, by up to 1.8 eV.", "r²SCAN+U+rVV10 can choose the wrong magnetic order, or give one to a crystal that really has none."], "values": {"refractive_index_at_long_wavelengths": 1.86, "electronic_permittivity": 3.47, "refractive_index_at_589_nm": 1.9, "refractive_index_at_589_nm_by_polarisation": {"at 25° from c": 1.88, "at 45° from a": 1.9, "nearly perpendicular to the ac plane": 1.91}, "birefringence_at_long_wavelengths": 0.028, "birefringence_at_589_nm": 0.032, "abbe_number": 35, "onset_of_direct_absorption_at_1_per_μm_eV": 4.94, "onset_above_band_gap_eV": 0.6, "onset_of_direct_absorption_at_10_per_μm_eV": 5.67, "direct_absorption_at_589_nm_per_μm": 0, "efficiency_of_an_ideal_solar_cell_0.5_μm_thick_by_direct_absorption_percent": 0.0}, "structure": {"cell": {"a": 11.917, "b": 3.613, "c": 6.136, "beta": 110.28}, "sites": [["Mn", "4i", 0.2371, 0, 0.2727], ["O", "4i", 0.3355, 0, 0.643], ["H", "4i", 0.4219, 0, 0.6913], ["Br", "4i", 0.1057, 0, 0.8178]], "relaxed_in": "r²SCAN+U+rVV10 (U = 1.7 eV on Mn)", "starting_structure": "a calculated one, made by putting other elements into a structure from the Materials Project or the Crystallography Open Database and relaxing it with the learned potential PET-OMat"}, "ground_state": {"method": "r²SCAN+U+rVV10", "program": "dft", "energy_above_hull_meV_per_atom": 0, "magnetic_order": "antiferromagnetic"}, "notes_on_the_results": {"notes": ["Every transition is moved up by 0.81 eV, which makes the least direct gap 4.38 eV, as in HSE06. The band gap in HSE06 is 4.34 eV, and without phonons nothing is absorbed between the two.", "The transition across r²SCAN+U+rVV10's least direct gap is forbidden or nearly so: its Kane energy 2|p|²/m is under 0.01 eV. The first transition at that point whose mean Kane energy is 1 eV or more lies 0.96 eV higher.", "Direct absorption that is under 1 per μm, but can still matter in a thick piece, begins at the least direct gap of 4.38 eV.", "Some polarisation reaches 1 per μm at 4.79 eV, and at 5.28 eV all of them do, a spread of 0.48 eV. The first polarisation lies along b and the last at 12° from c, 88° apart.", "Up to 11 eV, the mean ε₂, smoothed by 0.1 eV, has a peak of 4.5 at 7.5 eV."]}, "run_times": {"this_property": ["HSE06 single point with band energies (16 atoms, 3×3×3 k-mesh, bands at 10 k-points, spin-polarised): 28 s on 16 vCPUs (AMD EPYC).", "r²SCAN+U+rVV10 single point with independent-particle optics (16 atoms, 180 k-points, 130 bands, k·p interpolation between the k-points, spin-polarised): 93 s on 16 vCPUs (Intel Xeon).", "r²SCAN+U+rVV10 single point with independent-particle optics (16 atoms, 180 k-points, 1 k-point for the optics, 50 empty bands, spin-polarised): 42 s on 16 vCPUs (AMD EPYC).", "Together these used 43 vCPU-minutes."]}}